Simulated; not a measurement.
{"formula": "Ba2AgSb", "space_group": "Fm-3m", "property": "electronic permittivity and Born charges", "method": {"name": "HSE06 perturbation theory, with the ions held, on the structure from r²SCAN+rVV10", "program": "dft", "known_error": "In our tests of HSE06 on 19 crystals without moments, the electronic permittivity was typically 2% from the measured one, and at worst 35% too low."}, "notes": ["The indices and the reflectance, at normal incidence, hold well below the gap and above the vibrations, and the polarisability is by Clausius and Mossotti's relation.", "The structure's stability wasn't tested in HSE06.", "The values leave out spin–orbit coupling."], "caution": "Some of these results are doubtful; see the notes after them.", "structure": {"cell": {"a": 8.259}, "sites": [["Ba", "8c", 0.25, 0.25, 0.25], ["Ag", "4a", 0, 0, 0], ["Sb", "4b", 0.5, 0.5, 0.5]], "relaxed_in": "r²SCAN+rVV10", "starting_structure": "a calculated one from the Alexandria database"}, "values": {"electronic_permittivity": 21.2, "refractive_index": 4.6, "principal_refractive_indices": [4.603, 4.603, 4.603], "birefringence": 0.0, "reflectance_below_the_gap": 0.413, "electronic_polarisability_Å3_per_formula_unit": 29.3, "electronic_permittivity_tensor": [[21.2, 0, 0], [0, 21.2, 0], [0, 0, 21.2]], "born_charges_e": [{"site": "Ba", "mean": 2.85}, {"site": "Ag", "mean": -0.55}, {"site": "Sb", "mean": -5.15}]}, "ground_state": {"method": "r²SCAN+rVV10", "program": "dft", "energy_above_hull_meV_per_atom": 48, "magnetic_order": "none"}, "notes_on_the_results": {"notes": ["The DFT code puts the error of ε∞ from its k-points at 0.33, or 1.6% of its mean, which is within the 5% that we allow.", "Where the gap without exact exchange is narrow or closed, as it is here, HSE06's electronic permittivity can be far off.", "The remaining notes are on the crystal's structure and ground state.", "In r²SCAN+rVV10, a gap as narrow as this crystal's is often half the real one, or less."]}, "run_times": {"this_property": ["HSE06 single point (4 atoms, 4×4×4 k-mesh): 11 s on 16 vCPUs (Intel Xeon).", "HSE06 DFPT permittivity and Born charges with their ground state (4 atoms, 4×4×4 k-mesh, 12×12×12 k-mesh for the field's response in a reduced basis, 2×2×2 k-mesh for the exact exchange in that response): 4.3 min on 16 vCPUs (Intel Xeon).", "Together these used 71 vCPU-minutes."]}}